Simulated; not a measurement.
{"formula": "CuBeP", "space_group": "P4/nmm", "property": "refractive index and optical absorption", "method": {"name": "r²SCAN by independent particles, moved to HSE06's gap, without excitons, local fields, phonons or spin–orbit coupling", "program": "dft", "known_error": "In our tests on 54 crystals with direct gaps over 1.2 eV, it missed the refractive index measured below the gap by 3% on average, while Abbe numbers were about a quarter too high, and absorption near the edge was often only half the measured."}, "notes": ["The onsets share the error of HSE06's gap. In our tests on 80 compounds of Cu or Ag, HSE06 missed the measured gap by 0.35 eV on average, and was usually too narrow."], "caution": "Some of these results are doubtful; see the notes after them.", "structure": {"origin_choice": 2, "cell": {"a": 3.728, "c": 5.385}, "sites": [["Cu", "2a", 0.75, 0.25, 0], ["Be", "2b", 0.75, 0.25, 0.5], ["P", "2c", 0.25, 0.25, 0.2777]], "relaxed_in": "r²SCAN", "starting_structure": "a calculated one from the Alexandria database"}, "values": {"refractive_index_at_long_wavelengths": 3.52, "electronic_permittivity": 12.4, "refractive_index_at_589_nm": 4.16, "refractive_index_at_589_nm_by_polarisation": {"across c": 4.21, "along c": 4.07}, "birefringence_at_long_wavelengths": 0.012, "birefringence_at_589_nm": 0.141, "abbe_number": null, "onset_of_direct_absorption_at_1_per_μm_eV": 2.04, "onset_above_band_gap_eV": 0.77, "onset_of_direct_absorption_at_10_per_μm_eV": 2.58, "direct_absorption_at_589_nm_per_μm": 1.8, "efficiency_of_an_ideal_solar_cell_0.5_μm_thick_by_direct_absorption_percent": 12.8}, "ground_state": {"method": "r²SCAN", "program": "dft", "energy_above_hull_meV_per_atom": 15, "magnetic_order": "none"}, "notes_on_the_results": {"notes": ["Every transition is moved up by 0.52 eV, which makes the least direct gap 1.62 eV, as in HSE06. The band gap in HSE06 is 1.27 eV, and without phonons nothing is absorbed between the two.", "The transition across r²SCAN's least direct gap, at Γ, is forbidden or nearly so: its Kane energy 2|p|²/m is under 0.01 eV. The first transition at that point whose mean Kane energy is 1 eV or more lies 0.39 eV higher.", "Direct absorption that is under 1 per μm, but can still matter in a thick piece, begins at the least direct gap of 1.62 eV.", "Some polarisation reaches 1 per μm at 2.03 eV, and at 2.17 eV all of them do, a spread of 0.15 eV. By axis, it is first reached at 2.03 eV across c and 2.17 eV along c.", "Up to 9 eV, the mean ε₂, smoothed by 0.1 eV, has peaks of 27 at 3.8 eV and 11 at 7.5 eV.", "Light of 589 nm lies above the direct gap, so the index there is the real part of a complex one, which we haven't tested and which can change fast with the wavelength. The mean index rises by 0.5296 from 656 to 486 nm, for an Abbe number of 6.0, which doesn't count, since the crystal absorbs at or near those wavelengths.", "Sunlight (AM1.5G) offers 36.9 mA/cm² above the band gap of 1.27 eV, of which a film 500 nm thick on a mirror, with no reflection at its front, absorbs 14.7 by direct transitions. With only the radiative loss of a perfect absorber with that gap, a film's efficiency would be 12.8%. With so indirect a gap a real film also absorbs with a phonon's help, as silicon does, and could be far more efficient.", "The remaining notes are on the crystal's structure and ground state.", "At its size, the gap in r²SCAN is typically 20 to 40% too narrow, by our tests, and can be under half the real one."]}, "run_times": {"this_property": ["HSE06 single point with band energies (6 atoms, 245 k-points, bands at 2 k-points): 14 s on 16 vCPUs (Intel Xeon).", "r²SCAN single point with independent-particle optics (6 atoms, 400 k-points, 100-point k-mesh for the optics, 44 bands, k·p interpolation between the k-points): 19 s on 4 vCPUs (Intel Xeon).", "r²SCAN single point with independent-particle optics (6 atoms, 400 k-points, 1 k-point for the optics, 9 empty bands): 8 s on 4 vCPUs (Intel Xeon).", "Together these used 5.5 vCPU-minutes."]}}